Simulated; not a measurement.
{"formula": "Ti4Ge2CN", "space_group": "P-3m1", "property": "orbital make-up of the electronic states", "method": {"name": "r²SCAN, with Löwdin's projections of the states", "program": "our DFT code", "known_error": "In our tests on 61 crystals, our DFT code and VASP agreed within 0.05 eV on a centre and 1 point on a share nine times in ten, but another choice of orbitals often changes a share by 10 to 60% of itself, and typically moves a centre by 0.1 eV, or by 0.3 for an early metal's d and 0.7 for a metal's p."}, "notes": ["Our DFT code projects the states on free atoms' orbitals, made orthogonal by Löwdin's method, and our own script averages over energy, so counts and shares are approximate.", "A shell's centre is the mean energy of the middle 80% of its filled states, over all its element's atoms, and its marks are the means around their 10% and 90% points. Its count includes its share of the bonds, so a formally empty shell has one too.", "What a shell has below the lowest energy that is counted, as in the 2s bands of N, O and F, is left out, so its count can be short.", "Energies are from the Fermi level, and states are counted down to −12 eV, or −17 for Ge 4s. A shell may have gaps between its marks, so its centre is a mean and needn't be a level. Weight in a distant band can pull a mark far out, and the centre too.", "Densities of states are of both spins, and are converged to about 5%, except beside narrow peaks and in dips. Those at the Fermi level are averaged over about 0.1 eV, so beside a steep edge they take in its tail.", "The rest of the states lies in shells that aren't named, such as most elements' outer s, or in no orbital, as between the atoms. Most metals' empty p shells aren't projected on, so their neighbours' counts and shares take in part of that weight."], "structure": {"cell": {"a": 3.056, "c": 12.865}, "sites": [["Ti", "2d", "1/3", "2/3", 0.0904], ["Ti", "2d", "1/3", "2/3", 0.4113], ["Ge", "2d", "1/3", "2/3", 0.7486], ["C", "1a", 0, 0, 0], ["N", "1b", 0, 0, 0.5]], "relaxed_in": "r²SCAN", "starting_structure": "a calculated one from the Open Quantum Materials Database"}, "values": {"filled_shells": {"Ti 3d": {"electrons_per_atom": 2.8, "centre_eV": -2.78, "lower_mark_eV": -6.8, "upper_mark_eV": -0.4}, "Ge 4s": {"electrons_per_atom": 1.5, "centre_eV": -8.95, "lower_mark_eV": -11.4, "upper_mark_eV": -4.8}, "Ge 4p": {"electrons_per_atom": 2.9, "centre_eV": -3.45, "lower_mark_eV": -7.7, "upper_mark_eV": -1.5}, "C 2p": {"electrons_per_atom": 3.3, "centre_eV": -3.68, "lower_mark_eV": -5.1, "upper_mark_eV": -2.6}, "N 2p": {"electrons_per_atom": 4.1, "centre_eV": -5.72, "lower_mark_eV": -6.8, "upper_mark_eV": -4.6}}, "states_at_the_fermi_level_per_eV_per_atom": 0.4, "mean_states_per_eV_per_atom_in_ranges_from_the_fermi_level": {"−1.5 to 0 eV": 0.35, "−0.3 to 0 eV": 0.41, "0 to 0.3 eV": 0.5, "0 to 1.5 eV": 0.67}, "shares_at_the_fermi_level_percent": {"Ti 3d": 81, "Ge 4p": 12, "N 2p": 2, "C 2p": 1, "Ge 4s": 1, "the rest": 3}, "states_at_the_fermi_level_per_eV_per_atom_of_its_element": {"Ti 3d": 0.65, "Ge 4s": 0.015, "Ge 4p": 0.2, "C 2p": 0.036, "N 2p": 0.054}}, "ground_state": {"method": "r²SCAN", "program": "our DFT code", "energy_above_hull_meV_per_atom": 14, "magnetic_order": "none"}, "notes_on_the_results": {"notes": ["Within 1.5 eV of the Fermi level the density of states, per eV and atom and averaged over about 0.1 eV, is highest (0.97) at +1.35 eV. Within 1.5 eV of the Fermi level it is lowest (0.26) at −1.05 eV."]}, "run_times": {"this_property": ["Our DFT code, r²SCAN single point with density of states (8 atoms, 507 k-points, 3,125-point k-mesh for the density of states): 12 s on 16 vCPUs (AMD EPYC)."]}}